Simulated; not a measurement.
{"formula": "SrMg2Ga2", "space_group": "I4/mmm", "property": "optical response and colour of a metal", "method": {"name": "r²SCAN", "program": "dft", "known_error": "In our tests on 21 metals, its reflectance near 633 nm missed the measured one by 4 percentage points in the median, but by 19 to 28 in copper, TiN and AuAl₂, and in an earlier test by 38 in VN."}, "notes": ["The spectrum is that of independent particles, without local fields or spin–orbit coupling. The free electrons' damping isn't calculated, but taken as 0.1 eV. The transitions between bands are smeared by 0.1 eV, and their lifetimes, which would smooth peaks and dips, are left out.", "A reflectance is a flat surface's at normal incidence, and the colour is that of its mirror reflection in daylight. They and ε are means over polarisations. The film is free-standing and has that mean ε, and the sunlight is AM1.5G. The sphere is far smaller than the wavelength, and a value for a range is a mean over photon energy. The dip is the lowest clear local minimum from 390 to 750 nm, and its place is only rough.", "The lowest plasmon is taken as the first energy at which ε₁ rises through zero with an ε₂ under 2, or under 5 if that zero is sharp. The strongest peak of energy loss can lie far higher. Over 8 eV ε₁ often grazes zero, so the plasmon can be many eV wide, and another zero could have counted. Its energy hasn't been tested against measurement."], "values": {"unscreened_plasma_energy_of_free_electrons_eV": 5.12, "least_unscreened_plasma_energy_over_polarisations_eV": 4.57, "polarisation_of_plasmon_and_onset": "along c", "lowest_plasmon_eV": 11.82, "interband_onset_eV": null, "reflectance_percent": {"450 nm": 48, "550 nm": 62, "633 nm": 66, "650 nm": 65}, "permittivity_at_633_nm": {"ε1": -9.7, "ε2": 23}, "dip_in_reflectance": {"wavelength_nm": 410, "reflectance_percent": 39}, "interband_ε2": {"0.5 eV": 26, "0.75 eV": 16, "1 eV": 12, "1.25 eV": 10, "1.5 eV": 20, "2 eV": 21, "3 eV": 8.9, "5 eV": 4.0}, "plasmonic_quality_−ε1/ε2_at_633_nm": 0.42, "colour_CIELAB": {"L*": 83, "a*": -1, "b*": 13, "C*": 13}, "sunlight_absorbed_by_an_opaque_piece_percent": 41, "daylight_through_a_10_nm_film_percent": 28, "width_of_hyperbolic_range_eV": 0.0, "absorption_of_a_small_sphere_in_water_um2_per_um3": {"400 to 700 nm": 21, "700 to 1350 nm": 6.2}, "mean_interband_ε2_from_800_to_2500_nm": 15}, "structure": {"cell": {"a": 4.543, "c": 11.651}, "sites": [["Sr", "2a", 0, 0, 0], ["Mg", "4d", 0, 0.5, 0.25], ["Ga", "4e", 0, 0, 0.393]], "relaxed_in": "r²SCAN", "starting_structure": "a calculated one from the Open Quantum Materials Database"}, "ground_state": {"method": "r²SCAN", "program": "dft", "energy_above_hull_meV_per_atom": 0, "magnetic_order": "none"}, "notes_on_the_results": {"notes": ["The free electrons' plasma energy is 5.12 eV (4.6 across c and 6.1 along c). The plasmon is given for light polarised along c, where the crystal conducts best. That polarisation's ε₁ first rises through zero at 1.43 eV, but with an ε₂ of 17 that is too damped to count as a plasmon. The lowest zero that is sharp, or has little loss, is the plasmon at 11.82 eV.", "Up to 8 eV, the mean ε₂ of the transitions between bands has local peaks of 32 at 1.7 eV and 13 at 3.3 eV. For light polarised along c, the ε₂ of the transitions between bands is already over 1 at 0.3 eV, the lowest energy that is looked at, so no onset is given. A clear window, in which it stays under 1 just above the plasmon, is looked for only where the plasmon lies under 5 eV.", "At 633 nm, depending on the polarisation, it reflects 63% across c and 71% along c, a contrast of 9 points by the unrounded values.", "Between 0.5 and 5 eV, a small sphere of it in water absorbs with its most prominent peak at 2.79 eV, where its cross-section for each volume is 35 μm² per μm³ and ε is −2.0 + 6.9i for the polarisation that absorbs most. By 5 eV that cross-section has risen further, to 139. The sphere's plasmon needs ε₁ near −3.5 and a small ε₂.", "From 2.91 eV to 3.53 eV, ε₁ is negative for one polarisation and positive for another, and that is the widest of several such stretches. But to count as hyperbolic it has to be larger in size than ε₂ in both, and no such range is 0.05 eV wide. Within that stretch it comes nearest at 3.14 eV, where ε is 4.2 + 11i across c and −5.7 + 15i along c."]}, "run_times": {"this_property": ["r²SCAN single point with independent-particle optics (5 atoms, 512 k-points, 69 bands, k·p interpolation between the k-points): 43 s on 4 vCPUs (AMD EPYC)."]}}